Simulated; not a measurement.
{"formula": "Nb2RhTe6", "space_group": "C2/m", "property": "Bader charges", "method": {"name": "r²SCAN+rVV10, with Bader's analysis of the density", "program": "our DFT code", "known_error": "In our tests on over 100 crystals, our DFT code's and VASP's mean charges of an element differed by 0.01 e in the median, and by about 0.3 e at most, in perchlorates, where our DFT code's match a calculation with all the electrons."}, "notes": ["Sites are numbered by element in the order of the structure's list, and are given only where an element's atoms differ by 0.05 e or more.", "A Bader charge is not an oxidation state: in a salt it's usually smaller, and in an alloy it also counts how the atoms share the space.", "Our own script averages the atoms' charges, and gives any maximum of the density on a bond between two like atoms of a non-metal or metalloid to those atoms.", "Electrons between the atoms, as in an electride, count as an atom's unless the density has a maximum there.", "The values leave out spin–orbit coupling."], "structure": {"cell": {"a": 14.961, "b": 3.611, "c": 9.092, "beta": 104.17}, "sites": [["Rh", "2a", 0, 0, 0], ["Nb", "4i", 0.3166, 0, 0.6226], ["Te", "4i", 0.1275, 0, 0.5701], ["Te", "4i", 0.1798, 0, 0.1311], ["Te", "4i", 0.4943, 0, 0.2079]], "relaxed_in": "r²SCAN+rVV10", "starting_structure": "a calculated one from the Alexandria database"}, "values": {"mean_charges_e": {"Rh": -0.18, "Nb": 1.1, "Te": -0.34}, "charges_of_unlike_sites_e": {"Te1": -0.6, "Te2": -0.32, "Te3": -0.09}, "mean_basin_volumes_Å3": {"Rh": 17.3, "Nb": 15.7, "Te": 31.6}}, "ground_state": {"method": "r²SCAN+rVV10", "program": "our DFT code", "energy_above_hull_meV_per_atom": 66, "magnetic_order": "none"}, "run_times": {"this_property": ["Our DFT code, r²SCAN+rVV10 single point with Bader charges (9 atoms, 432 k-points): 19 s on 16 vCPUs (AMD EPYC)."]}}